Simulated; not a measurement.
{"formula": "Y2SnBi", "space_group": "Cmcm", "property": "relaxed structure and formation energy", "method": {"name": "r²SCAN+rVV10", "program": "dft"}, "notes": ["A learned potential took the relaxation's first steps, and DFT finished it. No distortion of lower symmetry was looked for, except any that an order of spins or orbitals brings, so the crystal may be unstable against one.", "The values with spin–orbit coupling rest on a further run, with no atom moved. All the others leave it out.", "The hull is built from a list of measured and predicted phases of these elements, in the same method. Most of those were relaxed by a learned potential and then loosely by DFT, which in a few left the potential's cell as it was.", "In our tests the cohesive energies of 22 transition metals missed by 0.4 eV per atom on average, and a compound carries its elements' errors in proportion.", "Without spin–orbit coupling, which lowers free atoms of Tl, Pb, Bi and Po, the cohesive energy is too high.", "The states at the Fermi level are averaged over about 0.1 eV.", "A label such as Y1 counts that element's sites, in the structure's order.", "The formation energy is relative to hcp Y (ferromagnetic in r²SCAN+rVV10, unlike the real metal; the moments lower that metal by about 40 meV per Y atom), grey Sn and rhombohedral Bi.", "Our list of phases has no other structure of this formula, so none was compared."], "structure": {"cell": {"a": 4.489, "b": 23.953, "c": 4.349}, "sites": [["Y", "4c", 0, 0.0613, 0.25], ["Y", "4c", 0, 0.319, 0.25], ["Sn", "4c", 0, 0.4537, 0.25], ["Bi", "4c", 0, 0.1885, 0.25]], "relaxed_in": "r²SCAN+rVV10", "before_relaxation": {"source": "a calculated one from the Alexandria database", "space_group": "Cmcm", "cell": {"a": 4.524, "b": 24.091, "c": 4.373}, "sites": [["Y", "4c", 0, 0.0615, 0.25], ["Y", "4c", 0, 0.3197, 0.25], ["Sn", "4c", 0, 0.4538, 0.25], ["Bi", "4c", 0, 0.189, 0.25]]}}, "values": {"formation_energy_eV_per_atom": -0.993, "energy_above_hull_meV_per_atom": 23, "cohesive_energy_eV_per_atom": 4.67, "band_gap_eV": 0.0, "states_at_fermi_level_per_eV_per_atom": 0.35, "unenhanced_sommerfeld_coefficient_mJ_per_K2_per_mol_of_atoms": 0.82, "density_g_per_cm3": 7.18, "volume_Å3_per_atom": 29.23, "magnetic_order": "none", "formation_energy_with_spin_orbit_eV_per_atom": -0.986, "band_gap_with_spin_orbit_eV": 0.0, "states_at_fermi_level_with_spin_orbit_per_eV_per_atom": 0.33, "dimensions_of_bonding": 3, "is_polar": false, "nearest_neighbours_Å": {"Y–Bi": 3.05, "Sn–Sn": 3.11}, "neighbours": {"Y1": "1 Bi at 3.05 Å, 6 Sn (4 at 3.15 and 2 at 3.42 Å) and 2 Y at 3.66 Å", "Y2": "5 Bi at 3.13 Å and 1 Sn at 3.23 Å", "Sn": "2 Sn at 3.11 Å and 7 Y (4 at 3.15, 1 at 3.23 and 2 at 3.42 Å)", "Bi": "6 Y (1 at 3.05 and 5 at 3.13 Å) [octahedron, angles 87 to 93°]"}, "lowest_mixture_of_other_formulas": [{"formula": "YBi", "space_group": "Fm-3m", "share_of_atoms": 0.5, "formation_energy_eV_per_atom": -1.141, "structure_is_from": "the Materials Project"}, {"formula": "YSn", "space_group": "Cmcm", "share_of_atoms": 0.5, "formation_energy_eV_per_atom": -0.891, "structure_is_by_analogy": true}], "energy_above_that_mixture_meV_per_atom": 23}, "notes_on_the_results": {"notes": ["No lower state came from starting with parallel or opposed spins."], "on_the_method": {"known_error": "On compounds with a large volume per atom in our tests, it missed measured formation enthalpies by 0.06 eV per atom and volumes by 1.7% on average. Its competing phases and elements may have used any of our builds. Put on one zero, their energies agreed within 0.13 meV per atom in nine of ten, but about one magnetic run in fifty ended in another state."}}, "run_times": {"relaxation_and_ground_state": ["The learned potential PET-MAD, first guess at the structure, which DFT may not use (8 atoms): 12 s on 4 vCPUs (AMD EPYC).", "r²SCAN+rVV10 single point, 7 runs (8 atoms): from 8 s (160 k-points, light settings) to 23 s (128 k-points, spin-polarised, light settings) on 4 vCPUs (AMD EPYC), summing to 1.8 min.", "r²SCAN+rVV10 single point, 5 runs: from 13 s to 17 s (both of those: 16 atoms, 80 k-points, spin-polarised, light settings) on 16 vCPUs, summing to 73 s.", "r²SCAN+rVV10 relaxation (8 atoms, 168 k-points, 7 steps): 13 s on 16 vCPUs (AMD EPYC).", "r²SCAN+rVV10 single point with band energies (8 atoms, 243 k-points, bands at 177 k-points): 11 s on 16 vCPUs (AMD EPYC).", "r²SCAN+rVV10 single point with density of states (8 atoms, 100 k-points, 800-point k-mesh for the density of states): 12 s on 16 vCPUs (AMD EPYC).", "r²SCAN+rVV10+SOC single point with density of states (8 atoms, 100 k-points, 800-point k-mesh for the density of states): 26 s on 16 vCPUs (AMD EPYC).", "Together these used 44 vCPU-minutes."]}}